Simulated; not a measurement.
{"formula": "Sr2HfSnO6", "space_group": "Fm-3m", "property": "Bader charges", "method": {"name": "r²SCAN, with Bader's analysis of the density", "program": "our DFT code", "known_error": "In our tests on over 100 crystals, our DFT code's and VASP's mean charges of an element differed by 0.01 e in the median, and by about 0.3 e at most, in perchlorates, where our DFT code's match a calculation with all the electrons."}, "notes": ["A Bader charge is not an oxidation state: in a salt it's usually smaller, and in an alloy it also counts how the atoms share the space.", "Our own script averages the atoms' charges, and gives any maximum of the density on a bond between two like atoms of a non-metal or metalloid to those atoms.", "The values leave out spin–orbit coupling.", "The remaining notes are on the crystal's structure and ground state.", "The gap in r²SCAN is typically 20 to 30% too narrow, by our tests."], "structure": {"cell": {"a": 8.175}, "sites": [["Sr", "8c", 0.25, 0.25, 0.25], ["Hf", "4a", 0, 0, 0], ["Sn", "4b", 0.5, 0.5, 0.5], ["O", "24e", 0.251, 0, 0]], "relaxed_in": "r²SCAN", "starting_structure": "a calculated one from the Alexandria database"}, "values": {"mean_charges_e": {"Sr": 1.65, "Hf": 2.69, "Sn": 2.61, "O": -1.43}, "mean_basin_volumes_Å3": {"Sr": 17.0, "Hf": 9.5, "Sn": 9.2, "O": 14.0}}, "ground_state": {"method": "r²SCAN", "program": "our DFT code", "energy_above_hull_meV_per_atom": 29, "magnetic_order": "none"}, "notes_on_the_results": {"notes": ["The remaining notes are on the crystal's structure and ground state.", "The crystal lies 29 meV per atom above another structure of this formula, one from Alexandria in space group P2_1/c."]}, "run_times": {"this_property": ["Our DFT code, r²SCAN single point with Bader charges (10 atoms, 7×7×7 k-mesh): 6 s on 4 vCPUs (AMD EPYC)."]}}